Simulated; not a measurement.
{"formula": "Tb2Al3Si2", "space_group": "C2/m", "property": "relaxed structure and formation energy", "method": {"name": "r²SCAN", "program": "our DFT code", "known_error": "On compounds of trivalent lanthanides with 4f in the core in our tests, it missed measured volumes by 1.5% and five formation enthalpies by 0.1 eV per atom on average. Its competing phases and elements may have used one too. Put on one zero, their energies agreed within 0.13 meV per atom in nine of ten, but about one magnetic run in fifty ended in another state."}, "notes": ["A learned potential took the relaxation's first steps, and DFT finished it. No distortion of lower symmetry was looked for, except any that an order of spins or orbitals brings, so the crystal may be unstable against one.", "The hull is built from a list of measured and predicted phases of these elements, in the same method. Most of those were relaxed by a learned potential and then loosely by DFT, which in a few left the potential's cell as it was.", "The states at the Fermi level are averaged over about 0.1 eV.", "A label such as Al1 counts that element's sites, in the structure's order.", "The formation energy is relative to hcp Tb (taken without spin, though weak 5d moments would lower it by about 20 meV per atom), fcc Al and diamond Si.", "Our list of phases has no other structure of this formula, so none was compared.", "Tb is calculated as trivalent, with its 4f electrons held in the core, so their moment and levels are left out. Its PAW file is pslibrary's, regenerated with an added f projector that was set by agreement with VASP.", "Holding 4f in the core leaves false steps in formation energy from one lanthanide to the next. The energy above the hull mostly cancels these steps. A frozen 4f shell overstates the lanthanides' contraction. In our r²SCAN tests against measured cells, insulators' volumes were typically 2% too large with Pr or Nd and 1 to 2% too small with Dy to Tm, against 0.5% too large with Y, La or Lu."], "structure": {"cell": {"a": 10.18, "b": 4.047, "c": 6.609, "beta": 101.15}, "sites": [["Tb", "4i", 0.3799, 0, 0.6779], ["Al", "2a", 0, 0, 0], ["Al", "4i", 0.3066, 0, 0.132], ["Si", "4i", 0.092, 0, 0.6412]], "relaxed_in": "r²SCAN", "before_relaxation": {"source": "a measured one from the Crystallography Open Database", "space_group": "C2/m", "cell": {"a": 10.197, "b": 4.045, "c": 6.614, "beta": 101.11}, "sites": [["Tb", "4i", 0.3802, 0, 0.6778], ["Al", "2a", 0, 0, 0], ["Al", "4i", 0.306, 0, 0.1338], ["Si", "4i", 0.0931, 0, 0.6404]]}}, "values": {"formation_energy_eV_per_atom": -0.592, "energy_above_hull_meV_per_atom": 4, "band_gap_eV": 0.0, "states_at_fermi_level_per_eV_per_atom": 0.28, "unenhanced_sommerfeld_coefficient_mJ_per_K2_per_mol_of_atoms": 0.65, "density_g_per_cm3": 5.66, "volume_Å3_per_atom": 19.08, "magnetic_order_without_4f_moments": "none", "dimensions_of_bonding": 3, "is_polar": false, "nearest_neighbours_Å": {"Si–Si": 2.38, "Al–Si": 2.61, "Tb–Si": 2.89}, "neighbours": {"Tb": "5 Si (1 at 2.89, 2 at 2.98 and 2 at 3.00 Å), 7 Al at 3.02 to 3.54 Å and 3 Tb (1 at 3.71 and 2 at 3.77 Å)", "Al1": "2 Si at 2.71 Å (180° apart), 4 Tb at 3.02 Å and 6 Al at 3.07 Å", "Al2": "2 Si at 2.61 Å, 5 Al (2 at 2.77 and 3 at 3.07 Å) and 4 Tb (2 at 3.19, 1 at 3.20 and 1 at 3.23 Å)", "Si": "1 Si at 2.38 Å, 3 Al (2 at 2.61 and 1 at 2.71 Å) and 5 Tb (1 at 2.89, 2 at 2.98 and 2 at 3.00 Å)"}, "lowest_mixture_of_other_formulas": [{"formula": "TbAlSi", "space_group": "I4_1md", "share_of_atoms": 0.857, "formation_energy_eV_per_atom": -0.695, "structure_is_by_analogy": true}, {"formula": "Al", "share_of_atoms": 0.143}], "energy_above_that_mixture_meV_per_atom": 4}, "measured": ["Measured at an unlisted temperature: a = 10.197 Å, b = 4.045 Å, c = 6.614 Å and β = 101.11° (Kranenberg and Mewis, Zeitschrift für anorganische und allgemeine Chemie 626, 1448, 2000; COD 1526742). The relaxed volume is 0.2% smaller. In the measured cell, the relaxed fractional coordinates put every atom within 0.02 Å of its measured place.", "Measured: band gap 0 eV (metallic, no gap).", "Measured: volume 18.96 Å³/atom (diffraction).", "Measured: volume 19.12 Å³/atom (diffraction)."], "notes_on_the_results": {"notes": ["The relaxed crystal is itself among the listed phases, one from the Materials Project, and the Materials Project or the COD lists a sample in its space group.", "No moments survive from a start with parallel spins."]}, "run_times": {"relaxation_and_ground_state": ["Our DFT code, r²SCAN single point, 3 runs (7 atoms): from 7 s (288 k-points, light settings) to 12 s (288 k-points, spin-polarised, light settings) on 4 vCPUs (AMD EPYC), summing to 27 s.", "Our DFT code, r²SCAN single point (7 atoms, 750 k-points): 8 s on 16 vCPUs (AMD EPYC).", "Our DFT code, r²SCAN relaxation (7 atoms, 300 k-points, 7 steps): 9 s on 16 vCPUs (AMD EPYC).", "Our DFT code, r²SCAN single point with band energies (7 atoms, 360 k-points, bands at 432 k-points): 10 s on 16 vCPUs (AMD EPYC).", "Together these used 9.0 vCPU-minutes."]}}